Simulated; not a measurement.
{"formula": "NiTa3S6", "space_group": "P6_322", "property": "core-level shift in X-ray photoemission", "of": {"line": "S 2p", "reference": "2H-TaS₂, in space group 194"}, "method": {"name": "r²SCAN without spin–orbit coupling, with a core electron lifted to the Fermi level on one atom in a supercell of 60 atoms, and the valence electrons relaxed (ΔSCF). Our own script subtracts the reference crystal's result", "program": "VASP 6.6.1", "known_error": "Our only tests on magnets were ten lines of Fe, Co, Ni, NiO, Co₃Sn₂S₂, CuBi₂O₄ and VN (to which r²SCAN gives moments), of which divalent Cu's lay 1.5 eV below the measured one, and the others from 0.7 below to 0.4 above, while in ionic oxides without moments most lines were about 1 eV too high."}, "notes": ["The spins were started in the crystal's antiferromagnetic order. The reference, 2H-TaS₂, is calculated with no moments allowed, so any shift includes what the moments themselves do.", "A positive shift is a higher binding energy than the reference's. The initial-state part is from the level's depth in the ground state, and the screening part is positive where the hole is screened less well than in the reference. Satellites, vibrations and surfaces are left out.", "The level's depth is from the crystal's own cell, and the screening part from two runs of the supercell with the same settings, with the hole and without. There the hole's atom is a species of its own, and the others may have softer PAW files.", "The reference was calculated at its measured structure.", "The remaining notes are on the crystal's structure and ground state.", "Without a U, r²SCAN can turn an insulating sulfide or selenide with moments into a metal, as r²SCAN did GaV₄S₈ in our tests, though most such metals had no gap in HSE06 either.", "r²SCAN can give a metal moments that are too large, or that the real one lacks, and can choose the wrong order."], "structure": {"cell": {"a": 5.768, "c": 12.02}, "sites": [["Ni", "2c", "1/3", "2/3", 0.25], ["Ta", "2a", 0, 0, 0], ["Ta", "4f", "1/3", "2/3", 0.5028], ["S", "12i", -0.0005, 0.3324, 0.8703]], "relaxed_in": "r²SCAN", "starting_structure": "a calculated one from the Materials Cloud three-dimensional crystals database, as copied in the data set Massive Atomic Diversity"}, "values": {"binding_energy_from_the_fermi_level_eV": 161.6, "binding_energy_shift_eV": 0.79, "initial_state_part_eV": 0.65, "screening_part_eV": 0.14, "counted_from": "the Fermi level", "reference_counted_from": "the Fermi level"}, "ground_state": {"method": "r²SCAN", "program": "our DFT code", "energy_above_hull_meV_per_atom": 0, "magnetic_order": "antiferromagnetic"}, "run_times": {"this_property": ["VASP, r²SCAN ground state with its core levels, 2 runs: 26 s (6 atoms, 900 k-points) and 16 min (20 atoms, 324 k-points, spin-polarised) on 16 vCPUs.", "VASP, r²SCAN ΔSCF core-level binding energy from a ground state and a core-hole run, 2 runs (48 k-points): 13 min (54 atoms) and 92 min (60 atoms, spin-polarised) on 16 vCPUs.", "Together these used 33 vCPU-hours.", "Its runs, timed or not, include those on its reference."]}}